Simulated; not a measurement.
{"formula": "TiTaGeC", "space_group": "P6_3mc", "property": "orbital make-up of the electronic states", "method": {"name": "r²SCAN, with Löwdin's projections of the states", "program": "our DFT code", "known_error": "In our tests on 61 crystals, our DFT code and VASP agreed within 0.05 eV on a centre and 1 point on a share nine times in ten, but another choice of orbitals often changes a share by 10 to 60% of itself, and typically moves a centre by 0.1 eV, or by 0.3 for an early metal's d and 0.7 for a metal's p."}, "notes": ["Our DFT code projects the states on free atoms' orbitals, made orthogonal by Löwdin's method, and our own script averages over energy, so counts and shares are approximate.", "A shell's centre is the mean energy of the middle 80% of its filled states, over all its element's atoms, and its marks are the means around their 10% and 90% points. Its count includes its share of the bonds, so a formally empty shell has one too.", "Energies are from the Fermi level, and states are counted down to −17 eV. A shell may have gaps between its marks, so its centre is a mean and needn't be a level. Weight in a distant band can pull a mark far out, and the centre too.", "Densities of states are of both spins, and are converged to about 5%, except beside narrow peaks and in dips. Those at the Fermi level are averaged over about 0.1 eV, so beside a steep edge they take in its tail.", "The rest of the states lies in shells that aren't named, such as most elements' outer s, or in no orbital, as between the atoms. Most metals' empty p shells aren't projected on, so their neighbours' counts and shares take in part of that weight.", "These states are calculated without spin–orbit coupling, which would split Ta 5d."], "structure": {"cell": {"a": 3.117, "c": 12.985}, "sites": [["Ti", "2b", "1/3", "2/3", 0], ["Ta", "2b", "1/3", "2/3", 0.317], ["Ge", "2b", "1/3", "2/3", 0.6561], ["C", "2a", 0, 0, 0.4123]], "relaxed_in": "r²SCAN", "starting_structure": "a calculated one from the Open Quantum Materials Database"}, "values": {"filled_shells": {"Ti 3d": {"electrons_per_atom": 2.9, "centre_eV": -2.91, "lower_mark_eV": -7.3, "upper_mark_eV": -0.5}, "Ta 5d": {"electrons_per_atom": 3.9, "centre_eV": -3.78, "lower_mark_eV": null, "upper_mark_eV": -0.8}, "Ge 4s": {"electrons_per_atom": 1.4, "centre_eV": -9.13, "lower_mark_eV": -11.3, "upper_mark_eV": -4.8}, "Ge 4p": {"electrons_per_atom": 2.8, "centre_eV": -3.66, "lower_mark_eV": null, "upper_mark_eV": -1.5}, "C 2p": {"electrons_per_atom": 3.3, "centre_eV": -4.56, "lower_mark_eV": -6.2, "upper_mark_eV": -3.1}}, "states_at_the_fermi_level_per_eV_per_atom": 0.47, "mean_states_per_eV_per_atom_in_ranges_from_the_fermi_level": {"−1.5 to 0 eV": 0.32, "−0.3 to 0 eV": 0.4, "0 to 0.3 eV": 0.54, "0 to 1.5 eV": 0.57}, "shares_at_the_fermi_level_percent": {"Ti 3d": 42, "Ta 5d": 36, "Ge 4p": 14, "C 2p": 4, "Ge 4s": 2, "the rest": 3}, "states_at_the_fermi_level_per_eV_per_atom_of_its_element": {"Ti 3d": 0.8, "Ta 5d": 0.67, "Ge 4s": 0.031, "Ge 4p": 0.26, "C 2p": 0.07}}, "ground_state": {"method": "r²SCAN", "program": "our DFT code", "energy_above_hull_meV_per_atom": 2, "magnetic_order": "none"}, "notes_on_the_results": {"notes": ["Part of Ta 5d lies far down, among the s bands, which pull its lower mark down to −9.1 eV, so that isn't given as a value.", "Part of Ge 4p lies far down, among the s bands, which pull its lower mark down to −7.8 eV, so that isn't given as a value.", "Within 1.5 eV of the Fermi level the density of states, per eV and atom and averaged over about 0.1 eV, is highest (0.70) at +1.15 eV. Within 1.5 eV of the Fermi level it is lowest (0.21) at −1.45 eV."]}, "run_times": {"this_property": ["Our DFT code, r²SCAN single point with density of states (8 atoms, 507 k-points, 2,880-point k-mesh for the density of states): 48 s on 4 vCPUs (AMD EPYC)."]}}